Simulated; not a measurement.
{"material": "amorphous SiO₂/largely crystalline HfO₂ with an oxide layer of 50% Dy and 50% Zr, at 10.9×10¹⁴ cations/cm²", "family": "thinner and thicker dipole layers between amorphous silica and largely crystalline hafnia", "design": {"dopant": "Dy", "codopant": "Zr", "share": 50, "cations": 12}, "added_cations_1e14_per_cm2": {"Dy": 5.44, "Zr": 5.44}, "method": "Learned potentials made this structure. NEP89 quenched the two films, and PET-MAD relaxed them, and then, with every mass set to 25 u, melted the middle of the stack at 5000 K, held it at 3200 K for 4.5 ps, cooled it to 1400 K in 9 ps and then to 100 K, and relaxed it. r²SCAN in our DFT code at 500 eV (PAW, Γ point, dipole correction) then relaxed it for up to 12 steps, towards 0.12 eV/Å. Atoms tagged 0 stayed where the potentials put them, and those tagged 2 moved as one body. The undoped stacks' and crystalline oxides' values were calculated beforehand in our DFT code, with the same PAW files. A threshold shift is the vacuum step of a blank, which is the same stack with a layer of HfO₂, less this stack's. The learned potential is poor for open 4f shells, so it melted Y in place of Dy, and only the DFT relaxation tells the two apart. There Dy is trivalent, with its 4f electrons held in the core, so their levels are left out of the gap. The blank's layer has as many cations as this one. What HSE06 adds to the blank is taken from a blank with eight. No cell was tested for whether bonds still join the silica to the hafnia.", "check_against_measurements": "At this dose the method failed its check. With La, Al and Y, mean shifts from the blank were 0.37 V off, where predicting no shift gives 0.29, though the three came out in the measured order. From the stack with no layer, which wasn't the check's zero, they were 0.20 V off. The measured values were interpolated or scaled from other doses, and the other elements and quantities are unchecked at this one. Measured with Dy alone, in other stacks: about −0.25 V from a 1 nm cap, of which an unknown share reached the interface (Van Elshocht et al., Journal of Vacuum Science and Technology B 27, 209, 2009). No measured shift was compared for Zr.", "limits": "There is no silicon channel, gate metal or fixed charge, and the layer was put at the interface by hand. The potentials have no explicit long-range electrostatics. PET-MAD's energies favour large dipoles more than r²SCAN's do, so it probably exaggerates differences between layers. The slab's free faces can set its gap. The melt's height is fixed by an assumed volume for each oxide, which the added thickness mostly repeats.", "note": "This is one small glass. Its step scatters from glass to glass by 0.6 to 1.2 V, depending on the layer, so only the mean of many is a prediction. A state's shares are as our DFT code divides it among the atoms, and another division would give other shares.", "caution": "Some of these results are doubtful; see the notes after them.", "zero_of_the_shifts": "The blank only adds HfO₂ to HfO₂, which should shift nothing, yet its vacuum step lies 0.41 ± 0.05 V from that of the stack with no layer, for an unknown cause. So the zero of these shifts is unsure by about that much, and those from the blank were mostly more negative than the measured ones. This layer's mean shift is negative from the blank and positive from the stack with no layer, so the calculation doesn't show which way it moves a threshold.", "threshold_shift_of_all_cells_V": {"mean": -0.297, "standard_error": 0.068, "cells": 128, "mean_from_the_stack_with_no_layer": 0.113}, "r2SCAN": {"vacuum_step_hafnia_less_silica_eV": -1.931, "slab_gap_eV": 3.706, "highest_filled_state_shares": {"O": 0.95, "Si": 0.04, "Hf": 0.0, "Zr": 0.0, "Dy": 0.01}, "lowest_empty_state_shares": {"O": 0.41, "Si": 0.0, "Hf": 0.58, "Zr": 0.01, "Dy": 0.0}, "threshold_shift_V": -0.615, "largest_force_left_eV_per_angstrom": 0.215, "dopants": {"Dy": {"effective_coordination_number": 5.55, "oxygen_bond_angstrom": 2.301, "share_of_its_oxygens_on_Si": 0.3, "share_of_its_oxygens_on_Hf": 0.57}, "Zr": {"effective_coordination_number": 5.03, "oxygen_bond_angstrom": 2.058, "share_of_its_oxygens_on_Si": 0.19, "share_of_its_oxygens_on_Hf": 0.63}}, "Si_O_Si_bridges": 43, "oxygens_on_one_Si": 10, "O_O_bonds": 0}, "structure_from_the_learned_potentials": {"cell_angstrom": [10.5, 10.5, 31.0], "elements": "O O Si O O O O Si Si O O Si O O O Si O O Si Si Si O O Si O O O Si O O Si Si O O O O O Si Si O O O Si Si O O Si O O Si O O O O O O O O O Si O Si Si O O O O Si Si O O Si Hf O O O Hf Hf O O O Hf O Hf O Hf Hf O O Hf Hf O O O O Hf O O O O Hf Hf O Hf Hf O O O O O O O O O Hf Hf Hf Hf O O O O O Hf O O Hf O O O O Hf O O O Hf Hf O O O Hf O O O O Zr Dy Dy Zr Zr Dy O O O O O O O O O Zr O O Zr O O O O O Dy O Zr O Dy O O Dy", "tags": "100010111010110001101101111100110011101101010001000101011110010100001000112212121111212222222122211212122112112211121222122111111112122211221221111111111111111111111111111111111", "positions_angstrom": [[9.595, 2.5, 10.933], [0.514, 7.755, 8.198], [7.578, 5.099, 6.236], [5.448, 2.96, 7.591], [10.241, 10.308, 11.056], [6.96, 9.418, 6.019], [9.604, 5.03, 12.295], [9.946, 3.376, 12.307], [2.59, 0.582, 9.605], [1.35, 4.02, 5.652], [3.844, 8.676, 17.03], [0.034, 3.964, 6.636], [1.267, 1.495, 9.741], [3.865, 5.638, 11.52], [3.249, 5.728, 5.882], [6.077, 6.374, 8.49], [7.47, 6.648, 5.663], [9.936, 6.129, 9.978], [10.237, 1.193, 10.198], [3.808, 7.034, 6.646], [5.307, 2.717, 11.265], [8.95, 2.726, 13.484], [5.039, 7.69, 5.818], [8.956, 9.42, 11.567], [1.253, 6.538, 11.923], [7.762, 9.689, 10.484], [6.265, 1.511, 10.726], [5.508, 5.568, 11.476], [6.71, 7.757, 7.923], [0.316, 5.029, 7.828], [6.484, 0.049, 9.958], [4.025, 9.409, 11.418], [4.504, 6.445, 8.02], [2.979, 3.756, 7.723], [8.495, 10.124, 12.925], [2.994, 0.177, 11.133], [0.996, 3.143, 12.587], [4.164, 3.02, 8.548], [10.151, 6.409, 11.561], [9.411, 7.851, 11.8], [4.05, 3.232, 5.4], [2.049, 6.122, 9.537], [5.555, 2.891, 5.984], [8.654, 8.216, 15.395], [9.461, 0.794, 8.83], [3.743, 1.508, 8.956], [9.966, 0.881, 7.301], [5.201, 9.617, 10.304], [0.534, 10.145, 6.988], [2.902, 4.169, 6.132], [2.411, 9.718, 8.728], [6.093, 6.124, 10.072], [6.595, 4.036, 5.472], [4.559, 2.3, 12.642], [0.008, 2.388, 7.024], [4.461, 9.445, 12.936], [6.159, 6.448, 12.633], [3.209, 8.067, 11.009], [9.811, 9.246, 14.992], [0.559, 6.25, 8.839], [9.084, 4.483, 6.071], [6.508, 6.583, 14.213], [1.488, 8.949, 7.642], [4.557, 3.527, 10.038], [8.576, 0.774, 6.491], [6.12, 1.372, 5.809], [6.996, 5.216, 7.772], [7.029, 0.372, 6.745], [2.617, 6.572, 11.006], [2.605, 8.134, 6.756], [6.599, 0.377, 8.37], [6.583, 7.89, 6.299], [7.382, 3.986, 20.698], [5.442, 4.246, 20.735], [6.538, 5.552, 25.592], [1.619, 0.304, 23.786], [3.721, 3.915, 21.433], [2.73, 9.051, 24.068], [2.279, 6.845, 19.385], [9.396, 3.803, 23.588], [2.961, 5.663, 22.001], [2.426, 7.473, 21.195], [7.44, 2.872, 16.429], [6.236, 4.578, 16.938], [4.096, 2.054, 25.557], [8.97, 2.984, 17.937], [0.143, 0.301, 25.174], [4.149, 0.305, 23.592], [9.344, 2.054, 25.548], [2.733, 2.054, 24.077], [7.98, 5.552, 24.065], [9.343, 5.557, 25.544], [6.539, 9.047, 25.593], [4.476, 4.948, 17.847], [1.287, 2.052, 25.6], [5.394, 0.299, 25.177], [4.146, 3.801, 23.593], [2.792, 2.136, 17.717], [6.599, 8.556, 19.118], [6.865, 3.8, 23.786], [4.226, 10.338, 21.167], [5.393, 7.299, 25.171], [6.808, 5.118, 14.907], [5.394, 3.8, 25.178], [7.982, 2.051, 24.07], [7.266, 4.019, 18.652], [2.523, 9.415, 22.041], [1.616, 3.802, 23.787], [0.3, 5.508, 21.429], [1.253, 10.475, 19.83], [9.393, 7.301, 23.581], [6.866, 0.301, 23.783], [0.841, 1.948, 21.596], [9.253, 7.109, 16.424], [2.096, 1.851, 19.69], [0.141, 3.802, 25.176], [3.396, 0.092, 17.291], [2.73, 5.554, 24.071], [1.285, 5.555, 25.594], [9.397, 0.306, 23.586], [3.37, 1.903, 21.582], [4.144, 7.3, 23.587], [6.538, 2.048, 25.597], [0.41, 10.377, 21.676], [3.701, 0.5, 19.367], [9.416, 1.075, 16.481], [7.619, 9.995, 20.188], [8.201, 2.59, 21.851], [9.208, 6.594, 19.463], [4.161, 8.352, 20.509], [9.413, 3.837, 19.871], [0.141, 7.302, 25.168], [9.39, 0.331, 20.624], [1.612, 7.302, 23.776], [4.096, 9.05, 25.543], [7.98, 9.051, 24.063], [9.346, 7.087, 21.419], [7.942, 1.16, 18.659], [6.864, 7.301, 23.775], [1.288, 9.049, 25.593], [10.34, 0.156, 18.278], [9.345, 9.053, 25.538], [4.094, 5.555, 25.548], [9.074, 9.211, 18.639], [2.244, 3.859, 20.005], [0.665, 5.319, 15.598], [1.501, 9.181, 15.074], [2.477, 2.011, 13.626], [9.372, 0.761, 14.3], [10.198, 3.567, 21.696], [4.559, 7.307, 18.484], [0.449, 8.294, 21.339], [6.14, 4.049, 11.845], [4.887, 3.442, 15.678], [6.487, 6.482, 17.47], [3.252, 0.237, 15.213], [1.873, 5.338, 17.146], [1.336, 10.011, 17.118], [5.354, 7.388, 14.945], [5.345, 0.423, 16.901], [7.258, 0.699, 16.776], [8.149, 8.739, 21.772], [6.09, 0.303, 21.088], [8.068, 7.537, 18.092], [1.218, 7.001, 14.921], [0.81, 0.602, 13.973], [7.525, 9.085, 16.264], [0.289, 2.119, 18.619], [1.957, 3.739, 15.094], [5.251, 9.51, 14.923], [7.899, 7.457, 14.194], [3.208, 3.803, 16.741], [8.05, 5.477, 21.883], [0.669, 5.36, 19.037], [7.044, 0.879, 14.72], [9.903, 4.518, 17.118], [6.558, 2.968, 14.158]]}, "structure_after_r2SCAN": {"cell_angstrom": [10.5, 10.5, 31.0], "elements": "O O Si O O O O Si Si O O Si O O O Si O O Si Si Si O O Si O O O Si O O Si Si O O O O O Si Si O O O Si Si O O Si O O Si O O O O O O O O O Si O Si Si O O O O Si Si O O Si Hf O O O Hf Hf O O O Hf O Hf O Hf Hf O O Hf Hf O O O O Hf O O O O Hf Hf O Hf Hf O O O O O O O O O Hf Hf Hf Hf O O O O O Hf O O Hf O O O O Hf O O O Hf Hf O O O Hf O O O O Zr Dy Dy Zr Zr Dy O O O O O O O O O Zr O O Zr O O O O O Dy O Zr O Dy O O Dy", "tags": "100010111010110001101101111100110011101101010001000101011110010100001000112212121111212222222122211212122112112211121222122111111112122211221221111111111111111111111111111111111", "positions_angstrom": [[9.584, 2.614, 10.848], [0.514, 7.755, 8.198], [7.578, 5.099, 6.236], [5.448, 2.96, 7.591], [10.248, 10.437, 11.095], [6.96, 9.418, 6.019], [9.565, 5.149, 12.282], [9.917, 3.504, 12.224], [2.576, 0.595, 9.592], [1.35, 4.02, 5.652], [3.879, 9.024, 16.801], [0.034, 3.964, 6.636], [1.267, 1.538, 9.697], [3.868, 5.674, 11.529], [3.249, 5.728, 5.882], [6.077, 6.374, 8.49], [7.47, 6.648, 5.663], [9.927, 6.164, 9.967], [10.237, 1.277, 10.172], [3.808, 7.034, 6.646], [5.313, 2.768, 11.265], [8.921, 2.86, 13.391], [5.039, 7.69, 5.818], [8.967, 9.521, 11.563], [1.25, 6.58, 11.905], [7.775, 9.763, 10.484], [6.27, 1.563, 10.722], [5.51, 5.614, 11.469], [6.71, 7.757, 7.923], [0.316, 5.029, 7.828], [6.477, 0.094, 9.968], [3.997, 9.45, 11.443], [4.504, 6.445, 8.02], [2.979, 3.756, 7.723], [8.49, 10.217, 12.924], [2.96, 0.195, 11.118], [0.97, 3.295, 12.48], [4.164, 3.02, 8.548], [10.15, 6.5, 11.536], [9.453, 7.962, 11.755], [4.05, 3.232, 5.4], [2.047, 6.131, 9.538], [5.555, 2.891, 5.984], [8.671, 8.408, 15.268], [9.461, 0.794, 8.83], [3.743, 1.508, 8.956], [9.966, 0.881, 7.301], [5.214, 9.662, 10.369], [0.534, 10.145, 6.988], [2.902, 4.169, 6.132], [2.411, 9.718, 8.728], [6.098, 6.139, 10.065], [6.595, 4.036, 5.472], [4.541, 2.379, 12.631], [0.008, 2.388, 7.024], [4.355, 9.507, 12.984], [6.185, 6.534, 12.578], [3.221, 8.095, 10.992], [9.82, 9.502, 15.026], [0.559, 6.25, 8.839], [9.084, 4.483, 6.071], [6.573, 6.741, 14.132], [1.488, 8.949, 7.642], [4.56, 3.553, 10.028], [8.576, 0.774, 6.491], [6.12, 1.372, 5.809], [6.996, 5.216, 7.772], [7.029, 0.372, 6.745], [2.62, 6.604, 10.998], [2.605, 8.134, 6.756], [6.599, 0.377, 8.37], [6.583, 7.89, 6.299], [7.434, 4.278, 20.556], [5.486, 4.484, 20.638], [6.602, 5.919, 25.446], [1.683, 0.671, 23.64], [3.739, 4.268, 21.304], [2.794, 9.418, 23.921], [2.283, 7.21, 19.238], [9.459, 4.17, 23.441], [3.036, 6.038, 21.852], [2.442, 7.832, 21.048], [7.407, 3.136, 16.386], [6.232, 4.879, 16.861], [4.159, 2.421, 25.41], [8.966, 3.287, 17.799], [0.207, 0.668, 25.027], [4.213, 0.672, 23.446], [9.408, 2.421, 25.401], [2.796, 2.421, 23.93], [8.044, 5.918, 23.918], [9.406, 5.924, 25.397], [6.603, 9.414, 25.446], [4.447, 5.29, 17.746], [1.35, 2.419, 25.454], [5.458, 0.665, 25.03], [4.21, 4.168, 23.446], [2.757, 2.5, 17.556], [6.596, 8.934, 19.061], [6.929, 4.166, 23.639], [4.21, 10.723, 21.004], [5.457, 7.666, 25.024], [6.898, 5.311, 14.872], [5.457, 4.167, 25.031], [8.045, 2.418, 23.923], [7.324, 4.442, 18.541], [2.547, 9.774, 21.912], [1.68, 4.169, 23.64], [0.342, 5.929, 21.276], [1.419, 10.818, 19.749], [9.457, 7.668, 23.434], [6.93, 0.667, 23.636], [0.801, 2.282, 21.435], [9.253, 7.334, 16.347], [2.111, 2.239, 19.535], [0.205, 4.169, 25.029], [3.476, 0.49, 17.16], [2.794, 5.921, 23.924], [1.349, 5.921, 25.448], [9.461, 0.673, 23.439], [3.348, 2.274, 21.499], [4.208, 7.666, 23.44], [6.602, 2.415, 25.45], [0.477, 10.717, 21.536], [3.8, 0.989, 19.227], [9.437, 1.443, 16.48], [7.581, 10.406, 20.059], [8.299, 2.899, 21.712], [9.291, 7.151, 19.302], [4.13, 8.746, 20.309], [9.473, 4.208, 19.732], [0.205, 7.668, 25.021], [9.535, 0.435, 20.265], [1.676, 7.669, 23.629], [4.16, 9.417, 25.396], [8.044, 9.418, 23.916], [9.362, 7.475, 21.285], [7.752, 1.627, 18.708], [6.928, 7.668, 23.628], [1.351, 9.416, 25.446], [10.418, 0.442, 18.214], [9.409, 9.419, 25.391], [4.158, 5.921, 25.401], [8.755, 9.842, 18.082], [2.196, 4.232, 19.917], [0.638, 5.684, 15.474], [1.556, 9.497, 15.021], [2.466, 2.288, 13.617], [9.338, 0.951, 14.245], [10.271, 3.965, 21.546], [4.474, 7.632, 18.313], [0.495, 8.644, 21.206], [6.144, 4.106, 11.844], [4.877, 3.741, 15.607], [6.452, 6.805, 17.429], [3.282, 0.644, 15.15], [1.868, 5.743, 17.008], [1.425, 10.297, 17.079], [5.413, 7.526, 14.87], [5.443, 0.652, 16.846], [7.389, 0.789, 16.842], [8.203, 9.145, 21.658], [6.081, 0.632, 21.046], [7.993, 7.911, 17.941], [1.201, 7.346, 14.768], [0.807, 0.856, 13.968], [7.422, 9.197, 16.044], [0.288, 2.379, 18.527], [1.929, 4.106, 14.97], [5.272, 9.66, 14.927], [7.982, 7.592, 14.063], [3.186, 4.179, 16.598], [8.1, 5.815, 21.711], [0.635, 5.753, 18.886], [7.173, 1.071, 14.77], [9.953, 4.793, 17.013], [6.572, 3.125, 14.201]]}, "notes_on_the_results": {"known_limit": "Where our DFT code holds a lanthanide's 4f shell in the core, it uses pslibrary's PAW files with an added f projector. That projector was set by agreement with VASP, so a repeat in VASP isn't wholly independent. "}, "run_times": ["melt and quench of 2 cells with the learned potential PET-MAD, 64 runs (177 atoms): 2,281 to 5,021 s each on 4 vCPUs (AMD EPYC, Intel Xeon).", "r²SCAN relaxation in our DFT code, 128 runs (177 atoms): 111 to 1,542 s each on 16 vCPUs (AMD EPYC, Intel Xeon).", "HSE06 single point in our DFT code, 4 runs (177 atoms): 526 to 774 s each on 16 vCPUs (AMD EPYC)."]}